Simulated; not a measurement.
{"subject": "A step of wet etching: the Si–N bond of Si(NH₂)F₂–N(SiH₃)₂, attacked in water by OH⁻, with 3 further water molecules", "context": "The cluster is a free molecule that stands for one site of silicon nitride, with no lattice to hold it. The etchant is met in TMAH, KOH and ammonia baths. Clusters and etchants are crossed systematically, so this needn't be a workable etch, and one step's rate isn't a film's etch rate.", "cluster_smiles": "N[Si:1](F)(F)[N:2]([SiH3])[SiH3]", "etchant_smiles": "[OH-:3]", "numbered_atoms": "1 is the centre, 2 leaves it, and 3 or an atom like it attacks. Protons on N, O, S and halogens are free to move, so the names are of the starting forms.", "total_charge": -1, "method": {"search": "A learned potential (OrbMol-v2), with a correction for the solvent that we fitted to DFT, searched at random for the complexes, intermediates and saddles, with protons passing directly or by way of the other molecules. It kept only paths on which the named etchant breaks the named bond, though a water may bind the centre too, and which leave the cluster's other bonds whole. So an attack by another of the molecules, on another bond or on a capping group may be faster. Most of that search ran on a quicker network that we taught to copy the potential, which then refined the lowest. All structures are closed shells, so no path by way of radicals, or of the solid's own electrons and holes, was searched.", "structures_and_vibrations": "B3LYP-D4 in PySCF, in a C-PCM continuum of water with SMD's radii (but at least 2 Å for metals), then converged the lowest candidates, followed each saddle downhill to both its ends by relaxations in short steps, and gave the vibrations, by differences of its forces. Its basis is def2-SVP on H to F, and def2-TZVP on heavier atoms without the main groups' f functions, with diffuse functions on N, chalcogens and halogens. Every structure, vibration and energy here is from DFT or beyond. ", "energies": "Final energies are single points by PySCF, in the def2-TZVPD basis with density fitting, in SMD's continuum of water at 25 °C, with SMD18's radii for Br and I and at least 2 Å for each metal. Elements past Kr have def2's scalar-relativistic core potentials, and there is no other relativity, no spin–orbit coupling and no counterpoise correction. The second continuum is C-PCM, with 1.2 times the van der Waals radii (1.32 Å for H, and at least 2.4 Å for metals) and no surface tensions. The values in a vacuum are on the same structures. There most ions with two or more negative charges don't bind their last electrons, which only the basis holds in. CCSD(T) is a composite estimate of its basis limit in a vacuum, with ωB97M-V's solvation energy added: Hartree–Fock in quadruple zeta, MP2's correlation extrapolated from triple and quadruple zeta (both by PySCF), and Psi4's DLPNO-CCSD(T) less its local MP2 in triple zeta, with its normal cut-offs, but for a tight one on pairs and looser ones on triples. The bases are jun-cc-pV(n+d)Z for H, B to F and Al to Cl, cc-pwCVnZ for the d block, and aug-cc-pwCVnZ less its highest diffuse shell for the heavier p block, with core potentials from Cu on. The d block's outer cores and the heavier p block's d shells are correlated, and other cores are frozen. On 14 small reactions of ours, the local approximation was 0.014 eV (0.6% of their mean size) from canonical CCSD(T) on average, and at most 0.04 eV (3%), and bound every complex a little too weakly.", "charges_and_bond_orders": "Charges, Wiberg's bond orders (both in intrinsic atomic orbitals) and frontier levels are ωB97M-V's in SMD. Atoms are numbered by their lines in that point's own structure, and angles are in degrees.", "free_energies": "A free energy adds to each method's energy the zero-point and thermal terms of a rigid rotor and harmonic oscillator, with Grimme's free-rotor entropy for soft modes, at 1 mol/L. Each state is the lowest arrangement that was found for it, with no symmetry number or entropy of conformers, so values are for one bond. Changes of conformer and of hydrogen bonds, the moves of protons away from an intermediate's centre or within the reactants' and products' complexes, and a metal's uptake of water are all taken to be fast.", "barriers_and_rates": "The barrier is the largest rise in free energy along the path, from the separate reactants, their complex, or any intermediate that is reached before that rise's top. B3LYP-D4, with estimated thermal terms, judges which minima off the path are so reached. But where such a minimum seemed deep enough to raise the barrier, and its way in lay within about 30 kJ/mol of that top, ωB97M-V at 25 °C settles it for all methods. Every method's barrier is along the path that is lowest by ωB97M-V, which needn't be its own lowest. Rates are Eyring's, with no tunnelling or recrossing. The continuum is that of pure water at 25 °C at every temperature, which is a rough stand-in for a hot or concentrated bath, and its own entropy is counted in the energy. Bringing molecules together costs a gas's entropy here, so a barrier from the separate reactants probably grows too fast with temperature, by roughly 15 kJ/mol in 100 K, and these rates give no reliable activation energy."}, "known_errors": "These calculations missed their check against measurements, in every method. On 31 measured rates of molecules in water, ωB97M-V's barriers are 13 kJ/mol (17%) off on average, which is over a hundredfold in rate. It orders 49 of 53 clearly different pairs of molecules' rates rightly, but its differences are about as far off as the measured ones are large. Against 19 etch rates of Si, Ge and their compounds, each taken as one site's barrier, it's 27 kJ/mol (30%) off, and orders only 16 of 21 clear pairs rightly, so it doesn't predict selectivities. Its 22 activation energies are 30 kJ/mol (51%) too low on average. No molecule tested an oxidation, fluoride's attack on Si, or any bond of Si or Ge but Si–O, and nothing tested HfO₂, ZrO₂, a low-k film or any III–V compound but AlN. For Si–N bonds, ωB97M-V's barriers are 38 kJ/mol (40%) too low on average against six etch rates of silicon nitride, and they wrongly make it faster than silica in dilute HF. Water's own path also runs in such a bath, so a barrier above water's doesn't mean that this etchant slows the step. In our own tests, three new searches in place of the one, with an earlier and less thorough way of following them up, moved 102 barriers by 4 kJ/mol (6%) on average, 13 of them by over 10, and by at most 26. Converging and vibrating the structures again in a triple-zeta basis on every atom moved 21 smaller cases' barriers by 1.2 kJ/mol (1.4%) on average, and by at most 4. The forces leave out the grid's response. Adding it, on a finer grid, moved 34 structures' free energies by 0.3 kJ/mol on average (0.4% of a typical barrier), and by at most 3.", "separate_reactants": {"about": "The zero of every level is the cluster alone at 1 mol/L, and the etchant together with its waters at 1 mol/L, each in the continuum.", "cluster": {"centre": "Si2", "centre's_charge": 1.95, "centre's_neighbours": [{"atoms": "Si2–N5", "group": "N(Si)(Si), which leaves", "length_ang": 1.698, "bond_order": 0.79, "charge": -1.35, "hydrogen_bonds_accepted": 0}, {"atoms": "Si2–N1", "group": "NH₂", "length_ang": 1.677, "bond_order": 0.87, "charge": -1.05, "hydrogen_bonds_accepted": 0, "angle_from_the_leaving_atom": 112}, {"atoms": "Si2–F3", "group": "F", "length_ang": 1.615, "bond_order": 0.62, "charge": -0.58, "hydrogen_bonds_accepted": 0, "angle_from_the_leaving_atom": 108}, {"atoms": "Si2–F4", "group": "F", "length_ang": 1.611, "bond_order": 0.63, "charge": -0.58, "hydrogen_bonds_accepted": 0, "angle_from_the_leaving_atom": 113}], "highest_filled_eV": -10.214, "lowest_empty_eV": 0.811}, "etchant_with_its_waters": {"molecules": "OH⁻ + 3 H₂O", "highest_filled_eV": -9.85}}, "mechanism": "associative: the centre takes a new group, and the bond breaks afterwards", "lowest_path_found": [{"point": "the reactants' complex", "molecules": "Si₃H₈N₂F₂ + OH⁻ + 3 H₂O", "free_energy_at_25_C_kJ_per_mol": {"ωB97M-V": 30.1, "PBE0-D3(BJ)": 28.6, "r²SCAN-D4": 26.9, "LC-ωPBE-D3(BJ)": 33.1, "ωB97M-V in C-PCM": 33.5}, "energy_without_thermal_terms_by_ωB97M-V_kJ_per_mol": -31.0, "centre": "Si2", "centre's_charge": 1.94, "centre's_neighbours": [{"atoms": "Si2–N5", "group": "N(Si)(Si), which leaves", "length_ang": 1.7, "bond_order": 0.79, "charge": -1.34, "hydrogen_bonds_accepted": 0}, {"atoms": "Si2–N1", "group": "NH₂", "length_ang": 1.67, "bond_order": 0.89, "charge": -1.06, "hydrogen_bonds_accepted": 0, "angle_from_the_leaving_atom": 112}, {"atoms": "Si2–F3", "group": "F", "length_ang": 1.613, "bond_order": 0.63, "charge": -0.58, "hydrogen_bonds_accepted": 0, "angle_from_the_leaving_atom": 112}, {"atoms": "Si2–F4", "group": "F", "length_ang": 1.622, "bond_order": 0.6, "charge": -0.57, "hydrogen_bonds_accepted": 1, "angle_from_the_leaving_atom": 108}]}, {"point": "saddle 1", "what": "Between the two ends of its descents, Si2–O11 forms and H22 moves from O11 to O10.", "unstable_mode_per_cm": "88i", "that_mode_mostly_changes": ["Si2–O11"], "free_energy_at_25_C_kJ_per_mol": {"ωB97M-V": 45.1, "PBE0-D3(BJ)": 49.9, "r²SCAN-D4": 43.2, "LC-ωPBE-D3(BJ)": 50.8, "ωB97M-V in C-PCM": 47.7}, "energy_without_thermal_terms_by_ωB97M-V_kJ_per_mol": -28.7, "centre": "Si2", "centre's_charge": 1.92, "centre's_neighbours": [{"atoms": "Si2–N5", "group": "N(Si)(Si), which leaves", "length_ang": 1.714, "bond_order": 0.76, "charge": -1.34, "hydrogen_bonds_accepted": 0}, {"atoms": "Si2–N1", "group": "NH₂", "length_ang": 1.694, "bond_order": 0.85, "charge": -1.03, "hydrogen_bonds_accepted": 1, "angle_from_the_leaving_atom": 121}, {"atoms": "Si2–F3", "group": "F", "length_ang": 1.64, "bond_order": 0.58, "charge": -0.6, "hydrogen_bonds_accepted": 0, "angle_from_the_leaving_atom": 104}, {"atoms": "Si2–F4", "group": "F", "length_ang": 1.616, "bond_order": 0.62, "charge": -0.57, "hydrogen_bonds_accepted": 0, "angle_from_the_leaving_atom": 109}, {"atoms": "Si2–O11", "group": "OH₂", "length_ang": 2.54, "bond_order": 0.14, "charge": -0.81, "hydrogen_bonds_accepted": 0, "angle_from_the_leaving_atom": 86}], "other_changing_bonds": [{"atoms": "O10–H22", "length_ang": 1.534, "bond_order": 0.21}, {"atoms": "O11–H22", "length_ang": 1.031, "bond_order": 0.65}]}, {"point": "intermediate 1", "what": "an adduct", "molecules": "Si₃H₉N₂OF₂⁻ + 3 H₂O", "free_energy_at_25_C_kJ_per_mol": {"ωB97M-V": -52.2, "PBE0-D3(BJ)": -43.1, "r²SCAN-D4": -50.8, "LC-ωPBE-D3(BJ)": -44.9, "ωB97M-V in C-PCM": -55.0}, "energy_without_thermal_terms_by_ωB97M-V_kJ_per_mol": -138.4, "centre": "Si2", "centre's_charge": 1.85, "centre's_neighbours": [{"atoms": "Si2–N5", "group": "N(Si)(Si), which leaves", "length_ang": 1.76, "bond_order": 0.69, "charge": -1.32, "hydrogen_bonds_accepted": 0}, {"atoms": "Si2–N1", "group": "NH₂", "length_ang": 1.744, "bond_order": 0.74, "charge": -1.01, "hydrogen_bonds_accepted": 1, "angle_from_the_leaving_atom": 123}, {"atoms": "Si2–F3", "group": "F", "length_ang": 1.77, "bond_order": 0.43, "charge": -0.62, "hydrogen_bonds_accepted": 1, "angle_from_the_leaving_atom": 90}, {"atoms": "Si2–F4", "group": "F", "length_ang": 1.72, "bond_order": 0.47, "charge": -0.64, "hydrogen_bonds_accepted": 0, "angle_from_the_leaving_atom": 92}, {"atoms": "Si2–O10", "group": "OH", "length_ang": 1.695, "bond_order": 0.67, "charge": -0.88, "hydrogen_bonds_accepted": 1, "angle_from_the_leaving_atom": 118}]}, {"point": "saddle 2", "what": "Between the two ends of its descents, H23 moves from O10 to O11 and H25 moves from O11 to N1.", "unstable_mode_per_cm": "897i", "that_mode_mostly_changes": ["O11–H23", "O10–H23"], "free_energy_at_25_C_kJ_per_mol": {"ωB97M-V": -12.3, "PBE0-D3(BJ)": -11.7, "r²SCAN-D4": -22.1, "LC-ωPBE-D3(BJ)": -11.6, "ωB97M-V in C-PCM": -6.8}, "energy_without_thermal_terms_by_ωB97M-V_kJ_per_mol": -85.8, "centre": "Si2", "centre's_charge": 1.9, "centre's_neighbours": [{"atoms": "Si2–N5", "group": "N(Si)(Si), which leaves", "length_ang": 1.743, "bond_order": 0.73, "charge": -1.32, "hydrogen_bonds_accepted": 0}, {"atoms": "Si2–N1", "group": "NH₃", "length_ang": 1.846, "bond_order": 0.54, "charge": -0.81, "hydrogen_bonds_accepted": 0, "angle_from_the_leaving_atom": 116}, {"atoms": "Si2–F3", "group": "F", "length_ang": 1.727, "bond_order": 0.47, "charge": -0.64, "hydrogen_bonds_accepted": 0, "angle_from_the_leaving_atom": 92}, {"atoms": "Si2–F4", "group": "F", "length_ang": 1.71, "bond_order": 0.47, "charge": -0.64, "hydrogen_bonds_accepted": 0, "angle_from_the_leaving_atom": 92}, {"atoms": "Si2–O8", "group": "OH", "length_ang": 1.669, "bond_order": 0.74, "charge": -0.91, "hydrogen_bonds_accepted": 0, "angle_from_the_leaving_atom": 126}], "other_changing_bonds": [{"atoms": "O10–H23", "length_ang": 1.209, "bond_order": 0.44}, {"atoms": "O11–H23", "length_ang": 1.22, "bond_order": 0.43}, {"atoms": "O11–H25", "length_ang": 1.677, "bond_order": 0.14}]}, {"point": "intermediate 2", "what": "an adduct", "molecules": "Si₃H₁₀N₂OF₂ + OH⁻ + 2 H₂O", "free_energy_at_25_C_kJ_per_mol": {"ωB97M-V": -13.4, "PBE0-D3(BJ)": -12.2, "r²SCAN-D4": -21.6, "LC-ωPBE-D3(BJ)": -11.9, "ωB97M-V in C-PCM": -16.7}, "energy_without_thermal_terms_by_ωB97M-V_kJ_per_mol": -95.3, "centre": "Si2", "centre's_charge": 1.89, "centre's_neighbours": [{"atoms": "Si2–N5", "group": "N(Si)(Si), which leaves", "length_ang": 1.753, "bond_order": 0.7, "charge": -1.34, "hydrogen_bonds_accepted": 0}, {"atoms": "Si2–N1", "group": "NH₃", "length_ang": 1.983, "bond_order": 0.43, "charge": -0.78, "hydrogen_bonds_accepted": 0, "angle_from_the_leaving_atom": 93}, {"atoms": "Si2–F3", "group": "F", "length_ang": 1.714, "bond_order": 0.49, "charge": -0.63, "hydrogen_bonds_accepted": 0, "angle_from_the_leaving_atom": 92}, {"atoms": "Si2–F4", "group": "F", "length_ang": 1.652, "bond_order": 0.57, "charge": -0.61, "hydrogen_bonds_accepted": 0, "angle_from_the_leaving_atom": 118}, {"atoms": "Si2–O8", "group": "OH", "length_ang": 1.638, "bond_order": 0.79, "charge": -0.96, "hydrogen_bonds_accepted": 0, "angle_from_the_leaving_atom": 122}]}, {"point": "saddle 3", "what": "Between the two ends of its descents, Si2–O9 forms and H26 moves from O9 to O10.", "unstable_mode_per_cm": "79i", "that_mode_mostly_changes": ["Si2–O9"], "free_energy_at_25_C_kJ_per_mol": {"ωB97M-V": 10.1, "PBE0-D3(BJ)": 17.2, "r²SCAN-D4": 5.8, "LC-ωPBE-D3(BJ)": 14.6, "ωB97M-V in C-PCM": 9.7}, "energy_without_thermal_terms_by_ωB97M-V_kJ_per_mol": -71.4, "centre": "Si2", "centre's_charge": 1.89, "centre's_neighbours": [{"atoms": "Si2–N5", "group": "N(Si)(Si), which leaves", "length_ang": 1.758, "bond_order": 0.67, "charge": -1.34, "hydrogen_bonds_accepted": 0}, {"atoms": "Si2–N1", "group": "NH₃", "length_ang": 1.912, "bond_order": 0.49, "charge": -0.78, "hydrogen_bonds_accepted": 0, "angle_from_the_leaving_atom": 98}, {"atoms": "Si2–F3", "group": "F", "length_ang": 1.674, "bond_order": 0.54, "charge": -0.61, "hydrogen_bonds_accepted": 0, "angle_from_the_leaving_atom": 101}, {"atoms": "Si2–F4", "group": "F", "length_ang": 1.686, "bond_order": 0.55, "charge": -0.62, "hydrogen_bonds_accepted": 0, "angle_from_the_leaving_atom": 102}, {"atoms": "Si2–O8", "group": "OH", "length_ang": 1.697, "bond_order": 0.66, "charge": -0.88, "hydrogen_bonds_accepted": 1, "angle_from_the_leaving_atom": 105}, {"atoms": "Si2–O9", "group": "OH₂", "length_ang": 2.818, "bond_order": 0.09, "charge": -0.83, "hydrogen_bonds_accepted": 0, "angle_from_the_leaving_atom": 175}]}, {"point": "intermediate 3", "what": "an adduct", "molecules": "Si₃H₁₁N₂O₂F₂⁻ + 2 H₂O", "free_energy_at_25_C_kJ_per_mol": {"ωB97M-V": -59.9, "PBE0-D3(BJ)": -46.3, "r²SCAN-D4": -59.0, "LC-ωPBE-D3(BJ)": -54.5, "ωB97M-V in C-PCM": -62.5}, "energy_without_thermal_terms_by_ωB97M-V_kJ_per_mol": -150.4, "centre": "Si2", "centre's_charge": 1.84, "centre's_neighbours": [{"atoms": "Si2–N5", "group": "N(Si)(Si), which leaves", "length_ang": 1.857, "bond_order": 0.57, "charge": -1.32, "hydrogen_bonds_accepted": 0}, {"atoms": "Si2–N1", "group": "NH₃", "length_ang": 2.013, "bond_order": 0.4, "charge": -0.75, "hydrogen_bonds_accepted": 0, "angle_from_the_leaving_atom": 88}, {"atoms": "Si2–F3", "group": "F", "length_ang": 1.733, "bond_order": 0.46, "charge": -0.64, "hydrogen_bonds_accepted": 0, "angle_from_the_leaving_atom": 90}, {"atoms": "Si2–F4", "group": "F", "length_ang": 1.719, "bond_order": 0.47, "charge": -0.64, "hydrogen_bonds_accepted": 0, "angle_from_the_leaving_atom": 91}, {"atoms": "Si2–O8", "group": "OH", "length_ang": 1.756, "bond_order": 0.58, "charge": -0.9, "hydrogen_bonds_accepted": 1, "angle_from_the_leaving_atom": 94}, {"atoms": "Si2–O9", "group": "OH", "length_ang": 1.762, "bond_order": 0.56, "charge": -0.89, "hydrogen_bonds_accepted": 1, "angle_from_the_leaving_atom": 175}]}, {"point": "saddle 4", "what": "Between the two ends of its descents, H24 moves from O11 to N5.", "unstable_mode_per_cm": "700i", "that_mode_mostly_changes": ["O11–H24", "N5–H24"], "free_energy_at_25_C_kJ_per_mol": {"ωB97M-V": -5.4, "PBE0-D3(BJ)": 1.3, "r²SCAN-D4": -13.3, "LC-ωPBE-D3(BJ)": -5.8, "ωB97M-V in C-PCM": -5.1}, "energy_without_thermal_terms_by_ωB97M-V_kJ_per_mol": -91.0, "note": "By ωB97M-V, with the thermal terms, it lies under a neighbouring minimum, and so is no barrier from that side.", "centre": "Si2", "centre's_charge": 1.85, "centre's_neighbours": [{"atoms": "Si2–N5", "group": "NH(Si)(Si), which leaves", "length_ang": 1.998, "bond_order": 0.43, "charge": -1.19, "hydrogen_bonds_accepted": 0}, {"atoms": "Si2–N1", "group": "NH₃", "length_ang": 1.953, "bond_order": 0.45, "charge": -0.76, "hydrogen_bonds_accepted": 0, "angle_from_the_leaving_atom": 88}, {"atoms": "Si2–F3", "group": "F", "length_ang": 1.719, "bond_order": 0.5, "charge": -0.66, "hydrogen_bonds_accepted": 0, "angle_from_the_leaving_atom": 172}, {"atoms": "Si2–F4", "group": "F", "length_ang": 1.732, "bond_order": 0.47, "charge": -0.63, "hydrogen_bonds_accepted": 0, "angle_from_the_leaving_atom": 86}, {"atoms": "Si2–O8", "group": "OH", "length_ang": 1.73, "bond_order": 0.61, "charge": -0.93, "hydrogen_bonds_accepted": 0, "angle_from_the_leaving_atom": 91}, {"atoms": "Si2–O9", "group": "OH", "length_ang": 1.735, "bond_order": 0.58, "charge": -0.91, "hydrogen_bonds_accepted": 1, "angle_from_the_leaving_atom": 92}], "other_changing_bonds": [{"atoms": "N5–H24", "length_ang": 1.2, "bond_order": 0.53}, {"atoms": "O11–H24", "length_ang": 1.347, "bond_order": 0.32}]}, {"point": "intermediate 4", "what": "an adduct", "molecules": "Si₃H₁₂N₂O₂F₂ + OH⁻ + H₂O", "free_energy_at_25_C_kJ_per_mol": {"ωB97M-V": -0.8, "PBE0-D3(BJ)": 9.1, "r²SCAN-D4": -4.0, "LC-ωPBE-D3(BJ)": 0.5, "ωB97M-V in C-PCM": 1.5}, "energy_without_thermal_terms_by_ωB97M-V_kJ_per_mol": -94.5, "centre": "Si2", "centre's_charge": 1.86, "centre's_neighbours": [{"atoms": "Si2–N5", "group": "NH(Si)(Si), which leaves", "length_ang": 2.048, "bond_order": 0.38, "charge": -1.13, "hydrogen_bonds_accepted": 0}, {"atoms": "Si2–N1", "group": "NH₃", "length_ang": 1.94, "bond_order": 0.47, "charge": -0.77, "hydrogen_bonds_accepted": 0, "angle_from_the_leaving_atom": 87}, {"atoms": "Si2–F3", "group": "F", "length_ang": 1.707, "bond_order": 0.51, "charge": -0.65, "hydrogen_bonds_accepted": 0, "angle_from_the_leaving_atom": 172}, {"atoms": "Si2–F4", "group": "F", "length_ang": 1.726, "bond_order": 0.47, "charge": -0.63, "hydrogen_bonds_accepted": 0, "angle_from_the_leaving_atom": 85}, {"atoms": "Si2–O8", "group": "OH", "length_ang": 1.726, "bond_order": 0.61, "charge": -0.93, "hydrogen_bonds_accepted": 0, "angle_from_the_leaving_atom": 90}, {"atoms": "Si2–O9", "group": "OH", "length_ang": 1.73, "bond_order": 0.59, "charge": -0.91, "hydrogen_bonds_accepted": 1, "angle_from_the_leaving_atom": 91}]}, {"point": "saddle 5", "what": "Between the two ends of its descents, Si2–N5 breaks.", "unstable_mode_per_cm": "104i", "that_mode_mostly_changes": ["Si2–N5"], "free_energy_at_25_C_kJ_per_mol": {"ωB97M-V": 2.3, "PBE0-D3(BJ)": 12.8, "r²SCAN-D4": -2.1, "LC-ωPBE-D3(BJ)": 9.1, "ωB97M-V in C-PCM": 4.9}, "energy_without_thermal_terms_by_ωB97M-V_kJ_per_mol": -85.1, "centre": "Si2", "centre's_charge": 1.9, "centre's_neighbours": [{"atoms": "Si2–N5", "group": "NH(Si)(Si), which leaves", "length_ang": 2.49, "bond_order": 0.19, "charge": -1.16, "hydrogen_bonds_accepted": 0}, {"atoms": "Si2–N1", "group": "NH₃", "length_ang": 1.908, "bond_order": 0.49, "charge": -0.79, "hydrogen_bonds_accepted": 0, "angle_from_the_leaving_atom": 83}, {"atoms": "Si2–F3", "group": "F", "length_ang": 1.688, "bond_order": 0.53, "charge": -0.62, "hydrogen_bonds_accepted": 0, "angle_from_the_leaving_atom": 81}, {"atoms": "Si2–F4", "group": "F", "length_ang": 1.682, "bond_order": 0.52, "charge": -0.61, "hydrogen_bonds_accepted": 0, "angle_from_the_leaving_atom": 80}, {"atoms": "Si2–O8", "group": "OH", "length_ang": 1.713, "bond_order": 0.63, "charge": -0.9, "hydrogen_bonds_accepted": 1, "angle_from_the_leaving_atom": 86}, {"atoms": "Si2–O9", "group": "OH", "length_ang": 1.695, "bond_order": 0.66, "charge": -0.94, "hydrogen_bonds_accepted": 0, "angle_from_the_leaving_atom": 173}], "other_imaginary_modes_counted_as_real_per_cm": ["21i"]}, {"point": "the products' complex", "molecules": "SiH₄NO₂F₂⁻ + Si₂H₇N + 2 H₂O", "free_energy_at_25_C_kJ_per_mol": {"ωB97M-V": -73.2, "PBE0-D3(BJ)": -63.7, "r²SCAN-D4": -74.6, "LC-ωPBE-D3(BJ)": -65.4, "ωB97M-V in C-PCM": -73.8}, "energy_without_thermal_terms_by_ωB97M-V_kJ_per_mol": -157.1, "centre": "Si2", "centre's_charge": 1.9, "centre's_neighbours": [{"atoms": "Si2–N5", "group": "NH(Si)(Si), which leaves", "length_ang": 3.858, "bond_order": 0, "charge": -1.18, "hydrogen_bonds_accepted": 1}, {"atoms": "Si2–N1", "group": "NH₂", "length_ang": 1.745, "bond_order": 0.73, "charge": -1.02, "hydrogen_bonds_accepted": 1}, {"atoms": "Si2–F3", "group": "F", "length_ang": 1.706, "bond_order": 0.48, "charge": -0.65, "hydrogen_bonds_accepted": 0}, {"atoms": "Si2–F4", "group": "F", "length_ang": 1.771, "bond_order": 0.44, "charge": -0.65, "hydrogen_bonds_accepted": 1}, {"atoms": "Si2–O8", "group": "OH", "length_ang": 1.679, "bond_order": 0.7, "charge": -0.93, "hydrogen_bonds_accepted": 0}, {"atoms": "Si2–O10", "group": "OH", "length_ang": 1.688, "bond_order": 0.67, "charge": -0.9, "hydrogen_bonds_accepted": 1}]}], "barrier": {"at_25_C_kJ_per_mol": {"ωB97M-V": 62.3, "PBE0-D3(BJ)": 60.2, "r²SCAN-D4": 56.9, "LC-ωPBE-D3(BJ)": 63.6, "ωB97M-V in C-PCM": 67.4}, "range_over_the_methods_kJ_per_mol": 10.5, "that_range_as_percent_of_ωB97M-V's_barrier": 17, "by_ωB97M-V_it_runs": "from intermediate 1 to saddle 3", "its_parts_by_ωB97M-V_kJ_per_mol": {"energy_in_a_vacuum": 105.5, "the_continuum": -38.5, "zero_point_energy": -3.4, "thermal_enthalpy": -1.4, "minus_T_times_entropy": 0.1}, "the_same_rise_by_the_structures'_B3LYP-D4_kJ_per_mol": 57.5}, "rates": [{"celsius": 25, "barrier_by_ωB97M-V_kJ_per_mol": 62.3, "log10_of_the_rate_per_second_with_1_mol_per_L_of_etchant": {"ωB97M-V": 1.9, "PBE0-D3(BJ)": 2.2, "r²SCAN-D4": 2.8, "LC-ωPBE-D3(BJ)": 1.7, "ωB97M-V in C-PCM": 1.0}}, {"celsius": 80, "barrier_by_ωB97M-V_kJ_per_mol": 62.6, "log10_of_the_rate_per_second_with_1_mol_per_L_of_etchant": {"ωB97M-V": 3.6, "PBE0-D3(BJ)": 3.8, "r²SCAN-D4": 4.4, "LC-ωPBE-D3(BJ)": 3.4, "ωB97M-V in C-PCM": 2.8}}], "another_path": {"mechanism": "associative: the centre takes a new group, and the bond breaks afterwards", "points": ["the reactants' complex", "saddle 1", "intermediate 1", "saddle 2", "intermediate 2", {"point": "saddle 6", "what": "Between the two ends of its descents, H20 moves from O8 to O10.", "unstable_mode_per_cm": "751i", "that_mode_mostly_changes": ["O10–H20", "O8–H20"], "free_energy_at_25_C_kJ_per_mol": {"ωB97M-V": -15.4, "PBE0-D3(BJ)": -15.7, "r²SCAN-D4": -24.7, "LC-ωPBE-D3(BJ)": -14.6, "ωB97M-V in C-PCM": -15.4}, "energy_without_thermal_terms_by_ωB97M-V_kJ_per_mol": -83.1, "note": "By ωB97M-V, with the thermal terms, it lies under a neighbouring minimum, and so is no barrier from that side.", "centre": "Si2", "centre's_charge": 1.88, "centre's_neighbours": [{"atoms": "Si2–N5", "group": "N(Si)(Si), which leaves", "length_ang": 1.768, "bond_order": 0.64, "charge": -1.35, "hydrogen_bonds_accepted": 0}, {"atoms": "Si2–N1", "group": "NH₃", "length_ang": 2.039, "bond_order": 0.38, "charge": -0.77, "hydrogen_bonds_accepted": 0, "angle_from_the_leaving_atom": 89}, {"atoms": "Si2–F3", "group": "F", "length_ang": 1.658, "bond_order": 0.57, "charge": -0.6, "hydrogen_bonds_accepted": 0, "angle_from_the_leaving_atom": 114}, {"atoms": "Si2–F4", "group": "F", "length_ang": 1.712, "bond_order": 0.51, "charge": -0.65, "hydrogen_bonds_accepted": 0, "angle_from_the_leaving_atom": 95}, {"atoms": "Si2–O8", "group": "OH", "length_ang": 1.607, "bond_order": 0.9, "charge": -1.04, "hydrogen_bonds_accepted": 0, "angle_from_the_leaving_atom": 120}], "other_changing_bonds": [{"atoms": "O8–H20", "length_ang": 1.204, "bond_order": 0.43}, {"atoms": "O10–H20", "length_ang": 1.214, "bond_order": 0.43}]}, {"point": "intermediate 5", "what": "an adduct", "molecules": "Si₃H₉N₂OF₂⁻ + 3 H₂O", "free_energy_at_25_C_kJ_per_mol": {"ωB97M-V": -39.7, "PBE0-D3(BJ)": -34.2, "r²SCAN-D4": -43.0, "LC-ωPBE-D3(BJ)": -38.7, "ωB97M-V in C-PCM": -35.5}, "energy_without_thermal_terms_by_ωB97M-V_kJ_per_mol": -108.7, "centre": "Si2", "centre's_charge": 1.86, "centre's_neighbours": [{"atoms": "Si2–N5", "group": "N(Si)(Si), which leaves", "length_ang": 1.756, "bond_order": 0.69, "charge": -1.34, "hydrogen_bonds_accepted": 0}, {"atoms": "Si2–N1", "group": "NH₃", "length_ang": 2.071, "bond_order": 0.36, "charge": -0.77, "hydrogen_bonds_accepted": 0, "angle_from_the_leaving_atom": 91}, {"atoms": "Si2–F3", "group": "F", "length_ang": 1.658, "bond_order": 0.57, "charge": -0.61, "hydrogen_bonds_accepted": 0, "angle_from_the_leaving_atom": 116}, {"atoms": "Si2–F4", "group": "F", "length_ang": 1.724, "bond_order": 0.48, "charge": -0.63, "hydrogen_bonds_accepted": 0, "angle_from_the_leaving_atom": 92}, {"atoms": "Si2–O8", "group": "O", "length_ang": 1.6, "bond_order": 0.9, "charge": -1.04, "hydrogen_bonds_accepted": 3, "angle_from_the_leaving_atom": 122}], "imaginary_modes_counted_as_real_per_cm": ["16i"]}, {"point": "saddle 7", "what": "Between the two ends of its descents, Si2–O9 forms, H20 moves from O10 to O8, H24 moves from O11 to O10 and H26 moves from O9 to O11.", "unstable_mode_per_cm": "41i", "that_mode_mostly_changes": ["Si2–O9"], "free_energy_at_25_C_kJ_per_mol": {"ωB97M-V": 14.5, "PBE0-D3(BJ)": 23.2, "r²SCAN-D4": 8.8, "LC-ωPBE-D3(BJ)": 20.2, "ωB97M-V in C-PCM": 16.8}, "energy_without_thermal_terms_by_ωB97M-V_kJ_per_mol": -67.8, "centre": "Si2", "centre's_charge": 1.88, "centre's_neighbours": [{"atoms": "Si2–N5", "group": "N(Si)(Si), which leaves", "length_ang": 1.764, "bond_order": 0.65, "charge": -1.34, "hydrogen_bonds_accepted": 0}, {"atoms": "Si2–N1", "group": "NH₃", "length_ang": 1.953, "bond_order": 0.44, "charge": -0.76, "hydrogen_bonds_accepted": 0, "angle_from_the_leaving_atom": 97}, {"atoms": "Si2–F3", "group": "F", "length_ang": 1.686, "bond_order": 0.54, "charge": -0.63, "hydrogen_bonds_accepted": 0, "angle_from_the_leaving_atom": 102}, {"atoms": "Si2–F4", "group": "F", "length_ang": 1.686, "bond_order": 0.53, "charge": -0.61, "hydrogen_bonds_accepted": 0, "angle_from_the_leaving_atom": 99}, {"atoms": "Si2–O8", "group": "OH", "length_ang": 1.662, "bond_order": 0.72, "charge": -0.97, "hydrogen_bonds_accepted": 0, "angle_from_the_leaving_atom": 105}, {"atoms": "Si2–O9", "group": "OH₂", "length_ang": 2.658, "bond_order": 0.11, "charge": -0.79, "hydrogen_bonds_accepted": 0, "angle_from_the_leaving_atom": 172}], "other_changing_bonds": [{"atoms": "O8–H20", "length_ang": 1.022, "bond_order": 0.66}, {"atoms": "O10–H24", "length_ang": 1.495, "bond_order": 0.24}, {"atoms": "O11–H24", "length_ang": 1.046, "bond_order": 0.63}]}, "intermediate 3", "saddle 4", "intermediate 4", "saddle 5", "the products' complex"], "barrier_at_25_C_kJ_per_mol": {"ωB97M-V": 66.6, "PBE0-D3(BJ)": 66.2, "r²SCAN-D4": 59.6, "LC-ωPBE-D3(BJ)": 65.2, "ωB97M-V in C-PCM": 71.7}}, "net_reaction": {"about": "That bond's reaction with the neutral reagent, between separate molecules in the continuum with no explicit water, each at 1 mol/L but for water, which is pure. Against eight measured equilibria, ωB97M-V's net reactions are 28 kJ/mol (109%) too favourable for the four in which HF replaces a borate's OH, and 6 (47%) off on average for the rest.", "smiles": "N[Si](F)(F)N([SiH3])[SiH3] + O >> N[Si](O)(F)F + [SiH3]N[SiH3]", "free_energy_at_25_C_kJ_per_mol": {"ωB97M-V": -40.7, "PBE0-D3(BJ)": -38.1, "r²SCAN-D4": -44.2, "LC-ωPBE-D3(BJ)": -35.8, "CCSD(T)": -40.6, "ωB97M-V in C-PCM": -44.8}, "energy_without_thermal_terms_by_ωB97M-V_kJ_per_mol": -18.5}, "other_saddles_or_held_points": {"about": "These are the structures' own B3LYP-D4 energies, with no thermal terms, above the reactants' complex. None is on the paths above.", "list": [{"between": ["intermediate 3", "an adduct"], "is_a_saddle": true, "energy_kJ_per_mol": -30.8, "changing_bonds_ang": ["O–H 1.05", "O–H 1.14", "O–H 1.48", "O–H 1.30"]}, {"between": ["intermediate 5", "an adduct"], "is_a_saddle": true, "energy_kJ_per_mol": -27.2, "changing_bonds_ang": ["Si–O 2.60"]}, {"between": ["the products' complex", "intermediate 3"], "is_a_saddle": true, "energy_kJ_per_mol": -24.3, "changing_bonds_ang": ["Si–N 2.77"]}, {"between": ["intermediate 3", "intermediate 1"], "is_a_saddle": true, "energy_kJ_per_mol": -23.7, "changing_bonds_ang": ["Si–O 2.64"]}, {"between": ["the products' complex", "an adduct"], "is_a_saddle": true, "energy_kJ_per_mol": -15.6, "changing_bonds_ang": ["Si–N 2.52"]}, {"between": ["intermediate 3", "an adduct"], "is_a_saddle": true, "energy_kJ_per_mol": -15.5, "changing_bonds_ang": ["O–H 1.22", "O–H 1.21"]}, {"between": ["intermediate 1", "an adduct"], "is_a_saddle": true, "energy_kJ_per_mol": -4.9, "changing_bonds_ang": ["O–H 1.05", "O–H 1.32", "O–H 1.13", "O–H 1.46"]}, {"between": ["the reactants' complex", "an adduct"], "is_a_saddle": true, "energy_kJ_per_mol": 14.7, "changing_bonds_ang": ["Si–O 2.75"]}]}, "starts_in_the_search": 8493, "series": ["Si–N(SiH₃)₂, with NH₂ or F on the centre, in which what changes is the number of F groups on the centre", "Si(NH₂)F₂–N(SiH₃)₂ with each etchant"], "structures_ang": {"the separate cluster": ["N 1.735 1.471 -0.707", "Si 0.326 1.342 0.193", "F 0.452 1.795 1.737", "F -0.692 2.445 -0.391", "N -0.315 -0.230 0.157", "Si -1.493 -0.810 1.329", "Si 0.149 -1.332 -1.137", "H 2.007 2.350 -1.144", "H 2.539 0.867 -0.544", "H -1.907 0.328 2.180", "H -2.674 -1.357 0.619", "H -0.908 -1.881 2.170", "H 1.595 -1.646 -1.083", "H -0.629 -2.575 -0.913", "H -0.184 -0.768 -2.466"], "the reactants' complex": ["N -0.650 2.537 -0.100", "Si -1.675 1.254 -0.406", "F -2.927 1.821 -1.250", "F -2.429 0.643 0.892", "N -0.886 -0.026 -1.199", "Si 0.547 0.318 -2.168", "Si -1.522 -1.663 -1.276", "O 2.346 -2.062 0.181", "O 1.410 -0.482 2.041", "O 1.831 1.980 1.379", "O -0.990 -1.449 2.467", "H 0.232 2.405 0.417", "H -1.004 3.489 -0.034", "H 1.678 0.783 -1.340", "H 0.906 -0.961 -2.827", "H 0.248 1.335 -3.204", "H -2.794 -1.715 -0.523", "H -0.553 -2.628 -0.705", "H -1.772 -2.039 -2.689", "H 1.974 -1.452 0.906", "H 1.916 -0.657 2.848", "H -0.067 -1.059 2.304", "H 2.526 1.953 0.706", "H 1.681 1.000 1.642", "H -1.600 -0.791 2.102", "H 1.575 -2.532 -0.167"], "saddle 1": ["N -0.887 -0.304 -2.420", "Si 0.379 -1.117 -1.640", "F 1.509 -1.063 -2.827", "F 0.295 -2.719 -1.441", "N 1.178 -0.436 -0.286", "Si 1.852 1.178 -0.389", "Si 1.619 -1.383 1.118", "O -1.592 2.177 -0.845", "O -0.231 1.204 3.235", "O -1.924 0.697 1.320", "O -1.604 -1.426 -0.082", "H -1.847 -0.503 -2.156", "H -0.793 -0.127 -3.419", "H 3.335 1.129 -0.313", "H 1.458 1.775 -1.685", "H 1.370 2.026 0.727", "H 2.405 -0.485 1.999", "H 0.442 -1.892 1.854", "H 2.468 -2.541 0.738", "H -1.274 1.502 -1.474", "H 0.514 1.641 2.798", "H -1.749 -0.596 0.514", "H -2.828 0.764 1.657", "H -0.892 1.010 2.485", "H -1.462 -2.159 0.532", "H -1.743 1.648 0.001"], "intermediate 1": ["N -1.115 1.077 0.731", "Si 0.052 -0.152 0.318", "F -0.987 -0.644 -1.028", "F 1.099 0.386 1.572", "N -0.004 -1.785 0.974", "Si 1.069 -2.198 2.277", "Si -1.139 -2.928 0.322", "O 2.226 2.773 -0.893", "O -1.414 1.419 -2.904", "O 1.280 0.206 -0.794", "O -0.557 3.281 -0.961", "H -1.080 1.440 1.681", "H -2.082 0.913 0.457", "H 2.496 -1.947 1.954", "H 0.750 -1.518 3.559", "H 0.942 -3.659 2.528", "H -2.535 -2.423 0.327", "H -0.810 -3.396 -1.048", "H -1.123 -4.133 1.195", "H 2.715 2.873 -1.723", "H -1.337 0.631 -2.333", "H -0.761 2.554 -0.311", "H 1.966 1.819 -0.861", "H 1.040 -0.007 -1.707", "H -1.116 2.150 -2.318", "H 0.423 3.266 -1.010"], "saddle 2": ["N -0.549 1.593 0.846", "Si 0.960 1.312 -0.180", "F 0.018 1.697 -1.575", "F 1.809 1.021 1.275", "N 1.216 -0.319 -0.738", "Si 0.536 -0.817 -2.268", "Si 2.184 -1.405 0.229", "O 1.969 2.610 -0.468", "O -2.974 0.533 -0.457", "O -2.080 -1.557 0.888", "O -0.934 -0.393 2.682", "H -1.422 1.501 0.299", "H -0.550 2.521 1.283", "H 0.906 -2.240 -2.480", "H 1.078 -0.054 -3.420", "H -0.945 -0.747 -2.303", "H 3.572 -0.917 0.428", "H 2.280 -2.694 -0.502", "H 1.588 -1.701 1.554", "H 1.761 3.090 -1.283", "H -2.677 -0.302 0.026", "H -2.738 0.376 -1.384", "H -1.509 -1.022 1.809", "H -2.779 -2.109 1.265", "H -0.624 0.876 1.632", "H -0.097 -0.852 2.845"], "intermediate 2": ["N 0.795 -0.930 -0.588", "Si -1.104 -0.365 -0.665", "F -2.766 -0.012 -0.892", "F -1.283 -1.682 -1.646", "N -1.332 -0.587 1.058", "Si -0.536 -1.751 2.073", "Si -2.591 0.366 1.808", "O -0.679 1.086 -1.297", "O 2.199 -0.011 -3.104", "O 1.745 1.934 -1.448", "O 2.308 1.144 0.955", "H 1.234 -0.791 -1.513", "H 0.932 -1.918 -0.361", "H -1.462 -2.170 3.153", "H -0.160 -2.950 1.282", "H 0.701 -1.221 2.705", "H -2.268 0.446 3.259", "H -3.946 -0.230 1.699", "H -2.619 1.748 1.277", "H 1.796 2.863 -1.713", "H 2.056 0.824 -2.542", "H 2.117 1.563 0.048", "H 1.357 -0.368 0.073", "H 1.559 0.058 -3.827", "H 0.289 1.420 -1.350", "H 1.658 1.533 1.558"], "saddle 3": ["N 0.149 0.551 1.111", "Si -0.041 -0.705 -0.318", "F 0.326 -1.867 0.830", "F -0.699 -1.928 -1.274", "N 1.527 -0.466 -1.075", "Si 1.665 0.768 -2.287", "Si 2.860 -1.468 -0.599", "O -1.063 0.446 -1.034", "O -2.440 -1.280 1.047", "O -2.203 0.848 2.487", "O -2.629 2.375 0.362", "H 0.934 0.302 1.718", "H 0.344 1.488 0.747", "H 3.059 0.781 -2.797", "H 1.366 2.119 -1.746", "H 0.761 0.534 -3.443", "H 4.047 -1.112 -1.414", "H 3.217 -1.280 0.832", "H 2.580 -2.913 -0.804", "H -1.571 0.101 -1.783", "H -0.709 0.650 1.731", "H -2.108 -2.045 1.537", "H -2.547 1.910 1.244", "H -2.298 0.914 3.447", "H -2.111 1.788 -0.226", "H -2.414 -0.510 1.709"], "intermediate 3": ["N -0.095 1.741 1.304", "Si -0.085 -0.107 0.505", "F 0.739 -0.598 1.948", "F -0.937 0.607 -0.806", "N 1.540 0.323 -0.284", "Si 2.989 0.054 0.601", "Si 1.529 0.993 -1.867", "O -0.110 -1.726 -0.176", "O -1.634 -0.375 1.300", "O -3.930 -0.790 0.027", "O -2.307 -2.462 -1.596", "H 0.074 2.460 0.597", "H -0.990 1.957 1.749", "H 3.091 0.856 1.853", "H 4.156 0.458 -0.234", "H 3.225 -1.369 0.971", "H 2.932 1.169 -2.338", "H 0.859 0.136 -2.882", "H 0.902 2.343 -1.950", "H 0.700 -1.894 -0.675", "H 0.629 1.848 2.018", "H -3.073 -0.595 0.507", "H -1.480 -2.205 -1.110", "H -4.178 0.045 -0.396", "H -2.994 -1.925 -1.147", "H -1.550 -0.943 2.077"], "saddle 4": ["N -0.527 0.040 2.064", "Si -1.273 0.718 0.391", "F -2.654 1.162 1.313", "F -0.587 2.255 0.798", "N 0.490 0.321 -0.462", "Si 1.673 1.633 -0.288", "Si 0.364 -0.252 -2.132", "O -1.914 1.298 -1.108", "O -1.853 -0.892 0.111", "O -0.344 -3.197 0.235", "O 1.584 -1.499 0.939", "H -1.221 -0.539 2.543", "H -0.289 0.805 2.700", "H 1.268 2.882 -0.966", "H 2.911 1.164 -0.974", "H 2.019 1.850 1.132", "H 0.396 0.895 -3.073", "H -0.827 -1.082 -2.385", "H 1.567 -1.081 -2.407", "H -1.737 2.236 -1.256", "H 0.322 -0.538 1.937", "H -2.437 -0.938 -0.658", "H -0.975 -2.444 0.161", "H 1.022 -0.564 0.149", "H 2.533 -1.519 0.749", "H 0.490 -2.714 0.487"], "intermediate 4": ["N -0.531 0.070 2.043", "Si -1.284 0.759 0.393", "F -2.647 1.249 1.298", "F -0.533 2.266 0.769", "N 0.503 0.284 -0.486", "Si 1.741 1.563 -0.310", "Si 0.331 -0.278 -2.171", "O -1.869 1.337 -1.124", "O -1.884 -0.839 0.109", "O -0.326 -3.142 0.141", "O 1.533 -1.588 1.169", "H -1.230 -0.494 2.532", "H -0.269 0.829 2.676", "H 2.064 1.776 1.113", "H 1.348 2.801 -1.009", "H 2.965 1.046 -0.982", "H 0.420 0.892 -3.073", "H -0.903 -1.041 -2.414", "H 1.493 -1.161 -2.446", "H -1.696 2.277 -1.266", "H 0.311 -0.535 1.906", "H -2.477 -0.875 -0.652", "H -0.966 -2.396 0.091", "H 0.926 -0.531 0.085", "H 2.498 -1.588 1.095", "H 0.481 -2.679 0.514"], "saddle 5": ["N -1.438 -0.673 1.153", "Si -0.619 1.050 1.134", "F 0.273 2.412 0.689", "F -1.877 1.554 0.139", "N 0.239 0.275 -1.071", "Si 1.899 0.779 -1.307", "Si -0.916 0.678 -2.331", "O 0.760 0.291 1.809", "O -1.366 1.640 2.537", "O -0.146 -2.401 -0.522", "O 1.707 -2.303 1.335", "H -1.029 -1.387 0.479", "H -1.350 -1.084 2.086", "H 1.898 2.117 -1.949", "H 2.668 0.835 -0.047", "H 2.600 -0.165 -2.219", "H -2.193 -0.026 -2.090", "H -0.404 0.220 -3.656", "H -1.104 2.141 -2.430", "H 1.538 0.865 1.835", "H -2.440 -0.606 0.957", "H -0.844 1.493 3.337", "H -0.542 -3.048 -1.121", "H 0.183 -0.772 -0.935", "H 1.052 -2.498 0.601", "H 1.449 -1.390 1.586"], "the products' complex": ["N -0.560 -1.716 -1.456", "Si 0.966 -1.830 -0.618", "F 0.180 -2.207 0.848", "F 1.792 -1.397 -2.123", "N -0.495 1.041 1.506", "Si -1.758 0.080 2.203", "Si -0.008 2.638 1.964", "O 1.850 -3.254 -0.521", "O 1.153 1.237 -2.889", "O 1.615 -0.460 0.125", "O -1.244 1.015 -1.407", "H -0.552 -1.870 -2.462", "H -1.353 -2.197 -1.036", "H -1.277 -0.854 3.254", "H -2.466 -0.711 1.169", "H -2.721 1.022 2.831", "H 0.755 3.250 0.847", "H 0.859 2.676 3.175", "H -1.221 3.443 2.247", "H 2.465 -3.372 -1.259", "H -1.088 1.234 -0.466", "H 0.317 1.290 -2.374", "H 2.136 0.101 -0.466", "H 0.268 0.490 1.075", "H -1.065 0.033 -1.432", "H 1.450 0.319 -2.734"], "saddle 6": ["N -0.069 -0.900 0.886", "Si 0.017 -0.770 -1.147", "F 0.066 -2.423 -1.027", "F 0.101 -0.950 -2.848", "N 1.604 -0.003 -1.008", "Si 3.026 -0.982 -0.893", "Si 1.653 1.722 -1.144", "O -1.304 0.145 -1.172", "O -3.010 -1.635 1.710", "O -2.675 0.803 0.707", "O -0.880 1.937 2.312", "H -0.048 0.022 1.335", "H -0.935 -1.353 1.205", "H 4.213 -0.116 -0.695", "H 3.246 -1.810 -2.109", "H 2.924 -1.922 0.256", "H 3.064 2.174 -1.071", "H 1.072 2.204 -2.425", "H 0.895 2.384 -0.050", "H -1.984 0.481 -0.237", "H 0.709 -1.438 1.273", "H -2.996 -0.710 1.327", "H -1.596 1.580 1.709", "H -3.420 1.322 0.375", "H -0.289 2.428 1.722", "H -3.384 -2.190 1.011"], "intermediate 5": ["N -2.029 -0.833 -0.365", "Si -0.132 -0.900 0.463", "F -0.766 -2.259 1.170", "F 1.313 -1.180 1.360", "N -0.416 0.615 1.304", "Si -1.159 2.009 0.586", "Si 0.313 0.827 2.872", "O 0.513 -0.953 -1.001", "O -0.562 -0.137 -3.254", "O 2.253 -2.834 -1.624", "O 2.363 0.968 -1.262", "H -2.166 -0.116 -1.082", "H -2.186 -1.727 -0.839", "H -2.593 2.154 0.959", "H -1.089 1.924 -0.894", "H -0.452 3.237 1.025", "H 0.118 -0.356 3.742", "H -0.386 1.974 3.517", "H 1.756 1.176 2.835", "H -2.782 -0.735 0.322", "H -0.168 -0.450 -2.381", "H 1.604 -2.113 -1.363", "H -0.860 0.766 -3.071", "H 3.126 -2.432 -1.507", "H 2.701 1.134 -0.370", "H 1.685 0.242 -1.142"], "saddle 7": ["N -0.306 -1.555 -1.417", "Si 0.251 -0.423 0.073", "F 0.340 0.197 1.638", "F 0.893 -1.860 0.677", "N 1.700 0.243 -0.680", "Si 3.200 -0.613 -0.566", "Si 1.530 1.761 -1.497", "O -0.973 0.602 -0.389", "O -1.827 -1.743 1.076", "O -2.054 2.256 1.286", "O -3.247 0.240 2.264", "H 0.405 -2.234 -1.703", "H -1.141 -2.085 -1.148", "H 4.254 0.156 -1.275", "H 3.128 -1.959 -1.196", "H 3.648 -0.802 0.838", "H 1.010 2.837 -0.616", "H 2.871 2.189 -1.975", "H 0.645 1.682 -2.689", "H -1.348 1.273 0.284", "H -0.555 -0.998 -2.239", "H -1.469 -2.313 1.771", "H -2.687 2.816 0.813", "H -2.785 1.101 1.890", "H -3.133 0.279 3.224", "H -2.350 -1.047 1.557"]}, "run_times": ["search by a learned potential (OrbMol-v2) plus a model of solvation (26 atoms): 816 s on 32 vCPUs (AMD EPYC).", "convergence of saddles, with the descents to their ends, by B3LYP-D4 in C-PCM water, in PySCF, 16 runs (26 atoms): 333 to 948 s each on 8 vCPUs (AMD EPYC, Intel Xeon).", "relaxation of the lowest candidates by B3LYP-D4 in C-PCM water, in PySCF, 7 runs (26 atoms): 340 to 539 s each on 8 vCPUs (AMD EPYC).", "vibrations by B3LYP-D4 in C-PCM water, in PySCF, 15 runs (15 to 26 atoms): 190 to 1,081 s each on 16 vCPUs (AMD EPYC, Intel Xeon).", "search by a learned potential (OrbMol-v2) plus a model of solvation, 2 runs (11 to 15 atoms): 185 to 298 s each on 16 vCPUs (AMD EPYC).", "relaxation of the lowest candidates by B3LYP-D4 in C-PCM water, in PySCF, 5 runs (3 to 15 atoms): 17 to 172 s each on 4 vCPUs (AMD EPYC).", "vibrations by B3LYP-D4 in C-PCM water, in PySCF, 4 runs (3 to 11 atoms): 7 to 101 s each on 4 vCPUs (AMD EPYC).", "search by a learned potential (OrbMol-v2) plus a model of solvation, 3 runs (3 to 10 atoms): 10 to 170 s each on 4 vCPUs (AMD EPYC).", "def2-TZVPD single points in PySCF, in four functionals in SMD water, and in ωB97M-V also in C-PCM and a vacuum, 19 runs (3 to 26 atoms): 18 to 960 s each on 4 vCPUs (AMD EPYC, Intel Xeon)."]}